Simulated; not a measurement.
{"formula": "Fr2NiH4", "space_group": "P4_2/mnm", "property": "refractive index and optical absorption", "method": {"name": "r²SCAN by independent particles, moved to HSE06's gap, without excitons, local fields, phonons or spin–orbit coupling", "program": "dft", "known_error": "In our tests on 54 crystals with direct gaps over 1.2 eV, it missed the refractive index measured below the gap by 3% on average, while Abbe numbers were about a quarter too high, and absorption near the edge was often only half the measured."}, "notes": ["The onsets share the error of HSE06's gap. In our tests on eight compounds of Cr, Fe, Co or Ni without moments, HSE06's gap was always wider than the measured one, by 0.5 to 2.3 eV, about as much as it lay above plain r²SCAN's.", "The remaining notes are on the crystal's structure and ground state.", "Nearly all the compounds of Fr from which the hull is built are copies of like elements' compounds, so a missing competing phase is likelier than usual.", "The gap in r²SCAN is typically 20 to 30% too narrow, by our tests."], "structure": {"cell": {"a": 6.18, "c": 8.833}, "sites": [["Fr", "4d", 0, 0.5, 0.25], ["Ni", "2a", 0, 0, 0], ["H", "4e", 0, 0, 0.1726], ["H", "4f", 0.1747, 0.1747, 0]], "relaxed_in": "r²SCAN", "starting_structure": "a guess, made by putting other elements into another crystal's structure, with its cell estimated from like compounds, by learned potentials and a fit to DFT's volumes"}, "values": {"refractive_index_at_long_wavelengths": 1.75, "electronic_permittivity": 3.05, "refractive_index_at_589_nm": 1.81, "refractive_index_at_589_nm_by_polarisation": {"across c": 1.81, "along c": 1.79}, "birefringence_at_long_wavelengths": 0.006, "birefringence_at_589_nm": 0.024, "abbe_number": 15, "onset_of_direct_absorption_at_1_per_μm_eV": 3.61, "onset_above_band_gap_eV": 0.15, "onset_of_direct_absorption_at_10_per_μm_eV": 3.67, "direct_absorption_at_589_nm_per_μm": 0, "efficiency_of_an_ideal_solar_cell_0.5_μm_thick_by_direct_absorption_percent": 0.9}, "ground_state": {"method": "r²SCAN", "program": "dft", "energy_above_hull_meV_per_atom": 0, "magnetic_order": "none"}, "notes_on_the_results": {"notes": ["Every transition is moved up by 1.51 eV, which makes the least direct gap 3.51 eV, as in HSE06. The band gap in HSE06 is 3.46 eV, and without phonons nothing is absorbed between the two.", "The transition across r²SCAN's least direct gap, at Γ, is forbidden or nearly so: its Kane energy 2|p|²/m is under 0.01 eV. The first transition at that point whose mean Kane energy is 1 eV or more lies 2.73 eV higher.", "Some polarisation reaches 1 per μm at 3.60 eV, and at 3.70 eV all of them do, a spread of 0.10 eV. By axis, it is first reached at 3.60 eV across c and 3.70 eV along c.", "Up to 11 eV, the mean ε₂, smoothed by 0.1 eV, has 5 peaks, of which the lowest in energy and the most prominent are 2.3 at 4.0 eV, 3.9 at 6.0 eV, 2.2 at 8.5 eV and 2.0 at 10.3 eV."]}, "run_times": {"this_property": ["HSE06 single point (14 atoms, 32 k-points): 13 s on 16 vCPUs (Intel Xeon).", "r²SCAN single point with independent-particle optics, 2 runs (14 atoms, 64 k-points): 39 s (1 k-point for the optics, 35 empty bands) and 8.2 min (73 empty bands, k·p interpolation between the k-points) on 4 vCPUs (Intel Xeon).", "Together these used 39 vCPU-minutes."]}}